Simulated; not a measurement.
{"material": "amorphous SiO₂/largely crystalline HfO₂ with an oxide layer of 50% La and 50% Mo", "family": "dipole layers between amorphous silica and largely crystalline hafnia", "design": {"dopant": "La", "codopant": "Mo", "share": 50}, "added_cations_1e14_per_cm2": {"La": 3.63, "Mo": 3.63}, "method": "Learned potentials made this structure. NEP89 quenched the two films, and PET-MAD relaxed them, and then, with every mass set to 25 u, melted the middle of the stack at 5000 K, held it at 3200 K for 4.5 ps, cooled it to 1400 K in 9 ps and then to 100 K, and relaxed it. r²SCAN at 500 eV (PAW, Γ point, dipole correction) then relaxed it for up to 12 steps, towards 0.12 eV/Å. Atoms tagged 0 stayed where the potentials put them, and those tagged 2 moved as one body. The undoped stacks' and crystalline oxides' values were calculated beforehand in the DFT code, with the same PAW files. A threshold shift is the vacuum step of a blank, which is the same stack with a layer of HfO₂, less this stack's.", "check_against_measurements": "This method missed its check: for six elements, differences between mean shifts were 0.32 V off, where 0.25 was allowed and predicting no change gives 0.44. That supports a large change's direction, and not its size. The other quantities are unchecked. No measured shift was compared for Mo.", "limits": "There is no silicon channel, gate metal or fixed charge, and the layer was put at the interface by hand. The potentials have no explicit long-range electrostatics. PET-MAD's energies favour large dipoles more than r²SCAN's do, so it probably exaggerates differences between layers. The slab's free faces can set its gap. The melt's height is fixed by an assumed volume for each oxide, which the added thickness mostly repeats.", "note": "This is one small glass. Its step scatters from glass to glass by 0.6 to 1.2 V, depending on the layer, so only the mean of many is a prediction. A state's shares are as the DFT code divides it among the atoms, and another division would give other shares.", "zero_of_the_shifts": "The blank only adds HfO₂ to HfO₂, which should shift nothing, yet its vacuum step lies 0.26 ± 0.05 V from that of the stack with no layer, for an unknown cause. So the zero of these shifts is unsure by about that much, and those from the blank were mostly more negative than the measured ones.", "threshold_shift_of_all_cells_V": {"mean": -0.446, "standard_error": 0.066, "cells": 127, "mean_from_the_stack_with_no_layer": -0.179}, "r2SCAN": {"vacuum_step_hafnia_less_silica_eV": -0.302, "slab_gap_eV": 2.108, "highest_filled_state_shares": {"O": 0.95, "Si": 0.0, "Hf": 0.05, "La": 0.0, "Mo": 0.0}, "lowest_empty_state_shares": {"O": 0.38, "Si": 0.0, "Hf": 0.02, "La": 0.02, "Mo": 0.57}, "threshold_shift_V": -1.556, "largest_force_left_eV_per_angstrom": 0.113, "dopants": {"La": {"effective_coordination_number": 5.14, "oxygen_bond_angstrom": 2.411, "share_of_its_oxygens_on_Si": 0.2, "share_of_its_oxygens_on_Hf": 0.45}, "Mo": {"effective_coordination_number": 3.99, "oxygen_bond_angstrom": 1.778, "share_of_its_oxygens_on_Si": 0.06, "share_of_its_oxygens_on_Hf": 0.25}}, "Si_O_Si_bridges": 46, "oxygens_on_one_Si": 4, "O_O_bonds": 0}, "structure_from_the_learned_potentials": {"cell_angstrom": [10.5, 10.5, 30.0], "elements": "O O Si O Si O O O O O Si Si O O O O O O O Si O O Si O O O O O Si O O O O Si O Si O Si O O Si O O O Si O O O Si O Si Si Si Si Si O O O O O O O O O Si Si Si Si O Si O Si Hf O O O Hf Hf O O O O O O Hf Hf O O O O O O O O O O O O O O O Hf Hf O O Hf Hf O O Hf Hf O O O Hf O O Hf Hf Hf O Hf O O O O O Hf O O Hf Hf O Hf O O O O Hf Hf O O Hf Hf La O Mo O O Mo Mo O O O O O O O O O O La O O O La Mo O O La", "tags": "00010011011110000011101100110101000001010110010010111111110011111000000011221221212122212111122122222211211112222122112211212112221121111212111211111111111111111111111111", "positions_angstrom": [[3.497, 2.172, 6.129], [4.709, 10.22, 8.456], [0.591, 2.062, 8.491], [7.349, 2.498, 8.993], [2.102, 1.363, 6.14], [1.678, 7.81, 5.032], [0.818, 2.134, 10.068], [4.409, 9.854, 16.756], [9.574, 1.588, 8.148], [8.686, 0.665, 10.438], [6.984, 3.942, 9.507], [9.382, 5.161, 11.203], [5.72, 3.858, 10.538], [1.025, 2.388, 5.474], [9.637, 4.157, 6.222], [4.038, 8.484, 5.684], [7.383, 0.137, 8.098], [5.687, 0.768, 6.289], [5.074, 8.243, 10.416], [4.986, 5.151, 11.189], [9.843, 6.484, 10.416], [10.448, 8.305, 8.764], [4.509, 1.016, 9.426], [8.323, 4.429, 10.244], [1.365, 6.654, 7.412], [8.922, 6.267, 7.843], [7.736, 7.781, 9.687], [2.405, 7.968, 9.703], [2.509, 8.99, 5.79], [8.592, 10.404, 12.981], [2.26, 10.498, 5.264], [3.187, 0.781, 10.273], [4.19, 7.248, 8.06], [8.236, 1.189, 8.966], [9.948, 6.637, 5.497], [6.011, 10.142, 7.431], [7.526, 5.428, 5.803], [3.913, 7.358, 9.616], [5.747, 3.474, 6.204], [5.953, 0.114, 12.99], [4.978, 2.168, 6.744], [8.638, 5.456, 12.612], [0.207, 4.299, 11.476], [4.911, 2.234, 8.387], [9.001, 5.64, 6.351], [7.072, 8.465, 12.18], [5.216, 6.1, 6.164], [1.629, 1.094, 7.688], [0.768, 2.792, 11.53], [0.963, 3.523, 7.851], [7.229, 9.587, 13.353], [9.216, 7.242, 9.123], [5.988, 1.521, 12.109], [3.506, 3.339, 13.074], [6.603, 7.691, 10.871], [3.914, 5.869, 10.22], [6.35, 6.4, 14.293], [4.684, 2.228, 12.713], [6.573, 4.87, 8.257], [2.074, 9.091, 7.342], [7.478, 2.139, 12.216], [5.685, 0.982, 10.607], [7.05, 3.774, 14.69], [4.178, 4.714, 12.494], [8.791, 1.152, 11.987], [6.244, 4.941, 6.65], [4.938, 7.596, 6.692], [1.471, 7.997, 8.338], [6.199, 8.6, 6.964], [1.042, 6.544, 5.813], [1.518, 5.007, 5.529], [0.704, 3.779, 6.249], [9.838, 9.235, 20.842], [2.891, 2.233, 19.243], [6.357, 6.443, 23.153], [9.857, 3.92, 22.963], [6.283, 3.527, 20.866], [8.107, 5.328, 23.445], [8.102, 9.207, 24.899], [8.014, 10.451, 21.193], [6.357, 3.918, 22.962], [4.86, 7.422, 17.755], [2.856, 6.442, 23.155], [1.498, 7.363, 17.988], [4.606, 5.328, 23.445], [1.105, 0.08, 23.431], [8.11, 6.768, 24.965], [4.612, 4.962, 21.136], [9.856, 1.199, 23.145], [2.221, 9.045, 16.036], [8.259, 5.184, 21.363], [8.298, 6.696, 17.757], [1.15, 5.048, 21.275], [4.604, 9.208, 24.903], [4.606, 6.767, 24.968], [3.302, 7.423, 19.842], [6.354, 9.171, 22.95], [4.605, 3.954, 24.914], [9.857, 6.445, 23.143], [4.604, 1.512, 24.96], [9.857, 9.174, 22.948], [6.357, 7.917, 24.536], [4.725, 5.909, 19.129], [4.743, 10.278, 21.337], [2.856, 9.168, 22.949], [7.952, 6.37, 19.795], [9.93, 3.729, 20.799], [7.627, 0.806, 17.518], [3.015, 0.482, 14.243], [1.105, 5.328, 23.444], [9.857, 7.916, 24.53], [1.107, 3.954, 24.916], [1.106, 1.511, 24.962], [8.156, 2.668, 20.856], [2.856, 7.917, 24.536], [2.855, 1.195, 23.144], [6.062, 7.127, 20.27], [2.873, 3.633, 20.837], [9.856, 2.661, 24.543], [6.356, 2.66, 24.542], [4.55, 2.43, 21.164], [1.15, 1.056, 19.577], [8.105, 3.954, 24.918], [6.614, 4.825, 19.286], [2.854, 3.918, 22.96], [2.814, 10.227, 19.019], [2.774, 4.912, 19.192], [4.604, 0.079, 23.43], [1.101, 6.767, 24.966], [6.356, 1.195, 23.147], [8.322, 1.164, 19.337], [1.541, 6.528, 19.764], [8.106, 1.512, 24.964], [4.478, 0.898, 19.741], [0.962, 10.438, 21.235], [4.775, 4.556, 17.518], [0.052, 7.482, 20.608], [1.105, 9.206, 24.902], [3.151, 8.496, 18.001], [8.106, 0.082, 23.43], [6.187, 2.082, 19.303], [8.146, 8.355, 19.962], [6.348, 9.04, 20.824], [2.856, 2.661, 24.54], [3.549, 10.074, 12.157], [9.795, 5.176, 19.19], [7.656, 5.34, 14.2], [6.243, 6.179, 11.339], [3.112, 3.485, 14.577], [9.438, 5.258, 17.277], [3.208, 0.55, 16.0], [9.996, 2.355, 19.164], [2.225, 2.799, 12.198], [1.112, 2.54, 21.039], [1.794, 1.234, 16.774], [10.177, 1.889, 12.349], [5.844, 9.92, 19.116], [0.531, 7.269, 14.403], [2.965, 8.151, 13.271], [0.571, 5.085, 16.739], [8.658, 3.731, 17.124], [6.367, 2.957, 17.04], [4.334, 1.906, 16.38], [9.941, 10.353, 19.148], [2.893, 6.247, 15.524], [2.745, 3.958, 16.754], [2.134, 7.639, 14.807], [7.134, 9.136, 14.849], [8.835, 5.794, 15.454], [6.738, 9.023, 17.081]]}, "structure_after_r2SCAN": {"cell_angstrom": [10.5, 10.5, 30.0], "elements": "O O Si O Si O O O O O Si Si O O O O O O O Si O O Si O O O O O Si O O O O Si O Si O Si O O Si O O O Si O O O Si O Si Si Si Si Si O O O O O O O O O Si Si Si Si O Si O Si Hf O O O Hf Hf O O O O O O Hf Hf O O O O O O O O O O O O O O O Hf Hf O O Hf Hf O O Hf Hf O O O Hf O O Hf Hf Hf O Hf O O O O O Hf O O Hf Hf O Hf O O O O Hf Hf O O Hf Hf La O Mo O O Mo Mo O O O O O O O O O O La O O O La Mo O O La", "tags": "00010011011110000011101100110101000001010110010010111111110011111000000011221221212122212111122122222211211112222122112211212112221121111212111211111111111111111111111111", "positions_angstrom": [[3.497, 2.172, 6.129], [4.709, 10.22, 8.456], [0.591, 2.062, 8.491], [7.352, 2.501, 8.992], [2.102, 1.363, 6.14], [1.678, 7.81, 5.032], [0.846, 2.108, 10.057], [4.986, 9.958, 16.957], [9.574, 1.588, 8.148], [8.705, 0.673, 10.431], [7.003, 3.949, 9.509], [9.43, 5.152, 11.178], [5.748, 3.879, 10.543], [1.025, 2.388, 5.474], [9.637, 4.157, 6.222], [4.038, 8.484, 5.684], [7.383, 0.137, 8.098], [5.687, 0.768, 6.289], [5.091, 8.249, 10.42], [5.018, 5.164, 11.214], [9.845, 6.505, 10.416], [10.448, 8.305, 8.764], [4.523, 1.014, 9.438], [8.356, 4.438, 10.218], [1.365, 6.654, 7.412], [8.922, 6.267, 7.843], [7.733, 7.782, 9.678], [2.411, 7.948, 9.694], [2.509, 8.99, 5.79], [8.665, 10.432, 12.961], [2.26, 10.498, 5.264], [3.21, 0.785, 10.29], [4.19, 7.248, 8.06], [8.236, 1.189, 8.966], [9.948, 6.637, 5.497], [6.011, 10.142, 7.431], [7.526, 5.428, 5.803], [3.93, 7.36, 9.623], [5.747, 3.474, 6.204], [6.033, 0.114, 12.989], [4.978, 2.168, 6.744], [8.746, 5.389, 12.613], [0.286, 4.316, 11.366], [4.911, 2.234, 8.387], [9.001, 5.64, 6.351], [7.143, 8.476, 12.177], [5.216, 6.1, 6.164], [1.629, 1.094, 7.688], [0.816, 2.806, 11.5], [0.963, 3.523, 7.851], [7.314, 9.598, 13.353], [9.213, 7.248, 9.123], [6.026, 1.511, 12.103], [3.542, 3.317, 13.073], [6.619, 7.706, 10.887], [3.949, 5.876, 10.233], [6.681, 6.356, 14.496], [4.718, 2.212, 12.697], [6.573, 4.87, 8.257], [2.074, 9.091, 7.342], [7.503, 2.162, 12.19], [5.711, 0.969, 10.601], [7.341, 3.678, 14.763], [4.21, 4.704, 12.51], [8.82, 1.187, 11.973], [6.244, 4.941, 6.65], [4.938, 7.596, 6.692], [1.471, 7.997, 8.338], [6.199, 8.6, 6.964], [1.042, 6.544, 5.813], [1.518, 5.007, 5.529], [0.704, 3.779, 6.249], [10.42, 9.012, 20.889], [3.519, 2.061, 19.335], [6.978, 6.207, 23.216], [10.478, 3.684, 23.027], [6.922, 3.368, 20.922], [8.727, 5.092, 23.509], [8.723, 8.971, 24.962], [8.642, 10.227, 21.265], [6.978, 3.682, 23.025], [5.48, 7.322, 17.839], [3.477, 6.206, 23.218], [2.177, 7.2, 18.092], [5.227, 5.092, 23.508], [1.726, -0.156, 23.494], [8.73, 6.532, 25.029], [5.229, 4.776, 21.172], [10.476, 0.963, 23.208], [2.906, 8.914, 16.183], [8.864, 4.969, 21.41], [8.877, 6.516, 17.794], [1.75, 4.86, 21.322], [5.225, 8.972, 24.966], [5.227, 6.531, 25.032], [3.943, 7.29, 19.968], [6.974, 8.935, 23.013], [5.225, 3.718, 24.978], [10.477, 6.209, 23.207], [5.225, 1.276, 25.023], [10.477, 8.938, 23.011], [6.978, 7.681, 24.599], [5.369, 5.761, 19.202], [5.368, 10.085, 21.414], [3.477, 8.932, 23.012], [8.646, 6.224, 19.855], [10.532, 3.51, 20.87], [8.229, 0.601, 17.588], [3.355, 0.345, 14.359], [1.726, 5.092, 23.507], [10.477, 7.68, 24.594], [1.728, 3.718, 24.979], [1.726, 1.275, 25.025], [8.767, 2.444, 20.937], [3.477, 7.681, 24.6], [3.476, 0.959, 23.207], [6.723, 6.923, 20.358], [3.49, 3.446, 20.899], [10.477, 2.425, 24.607], [6.976, 2.425, 24.605], [5.185, 2.259, 21.243], [1.762, 0.86, 19.666], [8.726, 3.718, 24.981], [7.252, 4.662, 19.326], [3.475, 3.682, 23.024], [3.404, 10.046, 19.206], [3.368, 4.781, 19.258], [5.225, -0.157, 23.493], [1.722, 6.531, 25.029], [6.976, 0.959, 23.211], [8.934, 0.966, 19.411], [2.196, 6.381, 19.879], [8.726, 1.276, 25.027], [5.094, 0.726, 19.846], [1.551, 10.185, 21.294], [5.358, 4.456, 17.566], [0.454, 7.18, 20.508], [1.725, 8.971, 24.965], [3.789, 8.385, 18.131], [8.726, -0.154, 23.494], [6.807, 1.912, 19.366], [8.712, 8.228, 19.914], [6.955, 8.844, 20.889], [3.477, 2.425, 24.603], [3.578, 10.077, 12.202], [10.341, 4.876, 19.172], [7.946, 5.251, 14.304], [6.266, 6.2, 11.379], [3.138, 3.407, 14.573], [9.952, 5.056, 17.314], [3.762, 0.521, 16.086], [10.597, 2.159, 19.237], [2.264, 2.798, 12.177], [1.728, 2.336, 21.118], [2.386, 1.086, 16.993], [10.197, 1.944, 12.323], [6.433, 9.742, 19.193], [0.909, 7.317, 14.797], [3.168, 8.119, 13.31], [1.052, 4.996, 16.684], [9.192, 3.516, 17.081], [6.904, 2.786, 17.126], [4.824, 1.966, 16.168], [10.552, 10.157, 19.221], [3.383, 6.138, 15.489], [3.29, 3.968, 16.76], [2.574, 7.581, 14.945], [7.291, 9.152, 14.851], [9.225, 5.624, 15.465], [7.346, 8.904, 17.142]]}, "run_times": ["melt and quench of 2 cells with the learned potential PET-MAD, 64 runs (170 atoms): 2,538 to 6,444 s each on 4 vCPUs (AMD EPYC, Intel Xeon).", "r²SCAN relaxation, 128 runs (170 atoms): 143 to 1,009 s each on 16 vCPUs (AMD EPYC, Intel Xeon).", "HSE06 single point, 4 runs (170 atoms): 505 to 1,265 s each on 16 vCPUs (AMD EPYC, Intel Xeon)."]}